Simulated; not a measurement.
{"formula": "ZnMn3O10", "space_group": "P1", "property": "infrared spectrum", "method": {"name": "r²SCAN+U+rVV10 (U = 1.7 eV on Mn), from the harmonic vibrations at Γ and the Born charges, with those charges from Berry phases, and with the electronic permittivity in HSE06", "program": "dft", "known_error": "In our tests of r²SCAN on 200 measured infrared and Raman lines of 41 crystals, half of the frequencies were within 1.6% and nine in ten within 7%, soft ones worst, but no intensity was compared with a measurement; none of those tests was on a magnet."}, "notes": ["In our tests HSE06's electronic permittivity was 5% below the measured one in MnO, and 7 to 25% below PBEsol+U's in four oxides.", "By symmetry, the optical modes are 81A, seen in both Raman and infrared spectra.", "Only a few kinds of bond are examined in naming a mode's motion, so it may also stretch others.", "The lines are at their harmonic, transverse frequencies. Stability away from Γ wasn't calculated. Intensities are areas, averaged over directions and for a mole of the formula as it's written. A relative one has the largest as 100. Only the main shares of the kinetic energy are given.", "The remaining notes are on the crystal's structure and ground state.", "In our tests on oxides, the gap in r²SCAN with a U missed measured ones by 0.5 eV on average, and was about as often too wide as too narrow.", "r²SCAN+U+rVV10 can choose the wrong magnetic order, or give one to a crystal that really has none."], "caution": "Some of these results are doubtful; see the notes after them.", "values": {"infrared_active_lines": 81, "strongest_line_cm-1": 466, "its_intensity_km_per_mol": 2628, "total_intensity_km_per_mol": 9963, "highest_polar_longitudinal_frequency_cm-1": 1602, "lines": [{"frequency_cm-1": 29, "symmetry": "A", "relative_intensity": 0, "raman_active": true, "kinetic_energy": "O 93%", "motion": "shifts O₂ groups"}, {"frequency_cm-1": 51, "symmetry": "A", "relative_intensity": 0, "raman_active": true, "kinetic_energy": "O 93%", "motion": "shifts O₂ groups"}, {"frequency_cm-1": 54, "symmetry": "A", "relative_intensity": 0, "raman_active": true, "kinetic_energy": "O 99%", "motion": "shifts O₂ groups"}, {"frequency_cm-1": 59, "symmetry": "A", "relative_intensity": 0, "raman_active": true, "kinetic_energy": "O 97%", "motion": "shifts O₂ groups"}, {"frequency_cm-1": 74, "symmetry": "A", "relative_intensity": 1, "raman_active": true, "kinetic_energy": "O 75%, Zn 23%"}, {"frequency_cm-1": 85, "symmetry": "A", "relative_intensity": 0, "raman_active": true, "kinetic_energy": "O 67%, Zn 31%"}, {"frequency_cm-1": 86, "symmetry": "A", "relative_intensity": 0, "raman_active": true, "kinetic_energy": "O 86%", "motion": "shifts O₂ groups"}, {"frequency_cm-1": 88, "symmetry": "A", "relative_intensity": 0, "raman_active": true, "kinetic_energy": "O 98%"}, {"frequency_cm-1": 102, "symmetry": "A", "relative_intensity": 0, "raman_active": true, "kinetic_energy": "O 94%", "motion": "shifts O₂ groups"}, {"frequency_cm-1": 118, "symmetry": "A", "relative_intensity": 0, "raman_active": true, "kinetic_energy": "O 93%", "motion": "shifts O₂ groups"}, {"frequency_cm-1": 125, "symmetry": "A", "relative_intensity": 0, "raman_active": true, "kinetic_energy": "O 97%"}, {"frequency_cm-1": 129, "symmetry": "A", "relative_intensity": 0, "raman_active": true, "kinetic_energy": "O 65%, Zn 33%"}, {"frequency_cm-1": 136, "symmetry": "A", "relative_intensity": 0, "raman_active": true, "kinetic_energy": "Zn 70%, O 25%"}, {"frequency_cm-1": 139, "symmetry": "A", "relative_intensity": 0, "raman_active": true, "kinetic_energy": "Zn 55%, O 37%"}, {"frequency_cm-1": 142, "symmetry": "A", "relative_intensity": 0, "raman_active": true, "kinetic_energy": "Zn 50%, O 44%"}, {"frequency_cm-1": 146, "symmetry": "A", "relative_intensity": 0, "raman_active": true, "kinetic_energy": "O 72%, Zn 16%", "motion": "shifts O₂ groups"}, {"frequency_cm-1": 160, "symmetry": "A", "relative_intensity": 0, "raman_active": true, "kinetic_energy": "O 81%, Mn 15%", "motion": "turns O₂ groups"}, {"frequency_cm-1": 163, "symmetry": "A", "relative_intensity": 0, "raman_active": true, "kinetic_energy": "Mn 48%, O 43%"}, {"frequency_cm-1": 166, "symmetry": "A", "relative_intensity": 0, "raman_active": true, "kinetic_energy": "O 56%, Mn 35%"}, {"frequency_cm-1": 184, "symmetry": "A", "relative_intensity": 0, "raman_active": true, "kinetic_energy": "Mn 44%, Zn 34%, O 21%"}, {"frequency_cm-1": 185, "symmetry": "A", "relative_intensity": 0, "raman_active": true, "kinetic_energy": "Mn 46%, Zn 31%, O 23%"}, {"frequency_cm-1": 192, "symmetry": "A", "relative_intensity": 0, "raman_active": true, "kinetic_energy": "Mn 67%, O 31%"}, {"frequency_cm-1": 197, "symmetry": "A", "relative_intensity": 0, "raman_active": true, "kinetic_energy": "Mn 40%, O 37%, Zn 23%"}, {"frequency_cm-1": 199, "symmetry": "A", "relative_intensity": 0, "raman_active": true, "kinetic_energy": "Mn 40%, O 31%, Zn 29%"}, {"frequency_cm-1": 206, "symmetry": "A", "relative_intensity": 0, "raman_active": true, "kinetic_energy": "O 86%", "motion": "turns O₂ groups"}, {"frequency_cm-1": 209, "symmetry": "A", "relative_intensity": 0, "raman_active": true, "kinetic_energy": "O 94%", "motion": "turns O₂ groups"}, {"frequency_cm-1": 264, "symmetry": "A", "relative_intensity": 0, "raman_active": true, "kinetic_energy": "Mn 75%, O 24%"}, {"frequency_cm-1": 270, "symmetry": "A", "relative_intensity": 0, "raman_active": true, "kinetic_energy": "Mn 79%, O 18%"}, {"frequency_cm-1": 270, "symmetry": "A", "relative_intensity": 0, "raman_active": true, "kinetic_energy": "Mn 78%, O 18%"}, {"frequency_cm-1": 279, "symmetry": "A", "relative_intensity": 0, "raman_active": true, "kinetic_energy": "Mn 81%, O 19%"}, {"frequency_cm-1": 335, "symmetry": "A", "relative_intensity": 0, "raman_active": true, "kinetic_energy": "O 84%"}, {"frequency_cm-1": 345, "symmetry": "A", "relative_intensity": 0, "raman_active": true, "kinetic_energy": "Mn 55%, O 43%"}, {"frequency_cm-1": 345, "symmetry": "A", "relative_intensity": 0, "raman_active": true, "kinetic_energy": "Mn 56%, O 43%"}, {"frequency_cm-1": 373, "symmetry": "A", "relative_intensity": 0, "raman_active": true, "kinetic_energy": "Mn 47%, O 46%"}, {"frequency_cm-1": 374, "symmetry": "A", "relative_intensity": 0, "raman_active": true, "kinetic_energy": "Mn 47%, O 46%"}, {"frequency_cm-1": 387, "symmetry": "A", "relative_intensity": 0, "raman_active": true, "kinetic_energy": "Mn 52%, O 48%"}, {"frequency_cm-1": 397, "symmetry": "A", "relative_intensity": 0, "raman_active": true, "kinetic_energy": "Mn 56%, O 42%"}, {"frequency_cm-1": 415, "symmetry": "A", "relative_intensity": 0, "raman_active": true, "kinetic_energy": "O 52%, Mn 41%"}, {"frequency_cm-1": 418, "symmetry": "A", "relative_intensity": 3, "raman_active": true, "kinetic_energy": "O 55%, Mn 38%"}, {"frequency_cm-1": 419, "symmetry": "A", "relative_intensity": 12, "raman_active": true, "kinetic_energy": "O 66%, Mn 24%"}, {"frequency_cm-1": 421, "symmetry": "A", "relative_intensity": 16, "raman_active": true, "kinetic_energy": "O 67%, Mn 23%"}, {"frequency_cm-1": 425, "symmetry": "A", "relative_intensity": 0, "raman_active": true, "kinetic_energy": "O 82%, Mn 17%"}, {"frequency_cm-1": 466, "symmetry": "A", "relative_intensity": 100, "raman_active": true, "kinetic_energy": "O 72%, Mn 27%", "motion": "stretches Mn–O"}, {"frequency_cm-1": 466, "symmetry": "A", "relative_intensity": 96, "raman_active": true, "kinetic_energy": "O 73%, Mn 25%", "motion": "stretches Mn–O"}, {"frequency_cm-1": 469, "symmetry": "A", "relative_intensity": 6, "raman_active": true, "kinetic_energy": "O 74%, Mn 25%", "motion": "stretches Mn–O"}, {"frequency_cm-1": 478, "symmetry": "A", "relative_intensity": 0, "raman_active": true, "kinetic_energy": "O 78%, Mn 22%", "motion": "stretches Mn–O"}, {"frequency_cm-1": 483, "symmetry": "A", "relative_intensity": 0, "raman_active": true, "kinetic_energy": "O 83%, Mn 16%", "motion": "stretches Mn–O"}, {"frequency_cm-1": 484, "symmetry": "A", "relative_intensity": 1, "raman_active": true, "kinetic_energy": "O 83%, Mn 16%", "motion": "stretches Mn–O"}, {"frequency_cm-1": 490, "symmetry": "A", "relative_intensity": 26, "raman_active": true, "kinetic_energy": "O 84%, Mn 16%", "motion": "stretches Mn–O"}, {"frequency_cm-1": 492, "symmetry": "A", "relative_intensity": 21, "raman_active": true, "kinetic_energy": "O 83%, Mn 16%", "motion": "stretches Mn–O"}, {"frequency_cm-1": 502, "symmetry": "A", "relative_intensity": 0, "raman_active": true, "kinetic_energy": "O 87%", "motion": "stretches Mn–O"}, {"frequency_cm-1": 503, "symmetry": "A", "relative_intensity": 3, "raman_active": true, "kinetic_energy": "O 89%", "motion": "stretches Mn–O"}, {"frequency_cm-1": 506, "symmetry": "A", "relative_intensity": 25, "raman_active": true, "kinetic_energy": "O 83%, Mn 16%", "motion": "stretches Mn–O"}, {"frequency_cm-1": 507, "symmetry": "A", "relative_intensity": 26, "raman_active": true, "kinetic_energy": "O 85%", "motion": "stretches Mn–O"}, {"frequency_cm-1": 508, "symmetry": "A", "relative_intensity": 3, "raman_active": true, "kinetic_energy": "O 96%", "motion": "stretches Mn–O"}, {"frequency_cm-1": 514, "symmetry": "A", "relative_intensity": 0, "raman_active": true, "kinetic_energy": "O 96%", "motion": "stretches Mn–O"}, {"frequency_cm-1": 515, "symmetry": "A", "relative_intensity": 1, "raman_active": true, "kinetic_energy": "O 81%, Mn 19%", "motion": "stretches Mn–O"}, {"frequency_cm-1": 533, "symmetry": "A", "relative_intensity": 0, "raman_active": true, "kinetic_energy": "O 96%", "motion": "stretches Mn–O"}, {"frequency_cm-1": 534, "symmetry": "A", "relative_intensity": 0, "raman_active": true, "kinetic_energy": "O 96%", "motion": "stretches Mn–O"}, {"frequency_cm-1": 547, "symmetry": "A", "relative_intensity": 4, "raman_active": true, "kinetic_energy": "O 94%", "motion": "stretches Mn–O"}, {"frequency_cm-1": 548, "symmetry": "A", "relative_intensity": 4, "raman_active": true, "kinetic_energy": "O 94%", "motion": "stretches Mn–O"}, {"frequency_cm-1": 549, "symmetry": "A", "relative_intensity": 0, "raman_active": true, "kinetic_energy": "O 93%", "motion": "stretches Mn–O"}, {"frequency_cm-1": 576, "symmetry": "A", "relative_intensity": 0, "raman_active": true, "kinetic_energy": "O 90%", "motion": "stretches Mn–O"}, {"frequency_cm-1": 578, "symmetry": "A", "relative_intensity": 0, "raman_active": true, "kinetic_energy": "O 90%", "motion": "stretches Mn–O"}, {"frequency_cm-1": 584, "symmetry": "A", "relative_intensity": 0, "raman_active": true, "kinetic_energy": "O 86%", "motion": "stretches Mn–O"}, {"frequency_cm-1": 595, "symmetry": "A", "relative_intensity": 0, "raman_active": true, "kinetic_energy": "O 88%", "motion": "stretches Mn–O"}, {"frequency_cm-1": 620, "symmetry": "A", "relative_intensity": 2, "raman_active": true, "kinetic_energy": "O 81%, Mn 19%", "motion": "stretches Mn–O"}, {"frequency_cm-1": 622, "symmetry": "A", "relative_intensity": 2, "raman_active": true, "kinetic_energy": "O 81%, Mn 19%", "motion": "stretches Mn–O"}, {"frequency_cm-1": 623, "symmetry": "A", "relative_intensity": 2, "raman_active": true, "kinetic_energy": "O 80%, Mn 20%", "motion": "stretches Mn–O"}, {"frequency_cm-1": 629, "symmetry": "A", "relative_intensity": 0, "raman_active": true, "kinetic_energy": "O 79%, Mn 20%", "motion": "stretches Mn–O"}, {"frequency_cm-1": 633, "symmetry": "A", "relative_intensity": 0, "raman_active": true, "kinetic_energy": "O 78%, Mn 21%", "motion": "stretches Mn–O"}, {"frequency_cm-1": 647, "symmetry": "A", "relative_intensity": 0, "raman_active": true, "kinetic_energy": "O 70%, Mn 30%", "motion": "stretches Mn–O"}, {"frequency_cm-1": 673, "symmetry": "A", "relative_intensity": 4, "raman_active": true, "kinetic_energy": "O 95%", "motion": "stretches Zn–O and Mn–O"}, {"frequency_cm-1": 677, "symmetry": "A", "relative_intensity": 4, "raman_active": true, "kinetic_energy": "O 93%", "motion": "stretches Mn–O and Zn–O"}, {"frequency_cm-1": 678, "symmetry": "A", "relative_intensity": 0, "raman_active": true, "kinetic_energy": "O 86%", "motion": "stretches Mn–O and Zn–O"}, {"frequency_cm-1": 679, "symmetry": "A", "relative_intensity": 2, "raman_active": true, "kinetic_energy": "O 90%", "motion": "stretches Mn–O and Zn–O"}, {"frequency_cm-1": 705, "symmetry": "A", "relative_intensity": 8, "raman_active": true, "kinetic_energy": "O 88%", "motion": "stretches Mn–O and Zn–O"}, {"frequency_cm-1": 725, "symmetry": "A", "relative_intensity": 0, "raman_active": true, "kinetic_energy": "O 89%", "motion": "stretches Mn–O and Zn–O"}, {"frequency_cm-1": 1591, "symmetry": "A", "relative_intensity": 0, "raman_active": true, "kinetic_energy": "O 100%", "motion": "stretches O–O"}, {"frequency_cm-1": 1599, "symmetry": "A", "relative_intensity": 0, "raman_active": true, "kinetic_energy": "O 100%", "motion": "stretches O–O"}, {"frequency_cm-1": 1602, "symmetry": "A", "relative_intensity": 0, "raman_active": true, "kinetic_energy": "O 100%", "motion": "stretches O–O"}]}, "structure": {"cell": {"a": 7.564, "b": 7.569, "c": 7.898, "alpha": 66.35, "beta": 84.08, "gamma": 60.12}, "sites": [["Zn", "1a", 0, 0, 0], ["Zn", "1a", 0.0613, 0.7895, 0.432], ["Mn", "1a", 0.1736, 0.1791, 0.2162], ["Mn", "1a", 0.3163, 0.4668, 0.2145], ["Mn", "1a", 0.4589, 0.7516, 0.2154], ["Mn", "1a", 0.6029, 0.0371, 0.2156], ["Mn", "1a", 0.7452, 0.3234, 0.2141], ["Mn", "1a", 0.8884, 0.61, 0.2141], ["O", "1a", 0.0618, 0.3973, 0.716], ["O", "1a", 0.0653, 0.7035, 0.0684], ["O", "1a", 0.1444, 0.3565, 0.3483], ["O", "1a", 0.2201, 0.016, 0.0725], ["O", "1a", 0.2604, 0.6656, 0.7101], ["O", "1a", 0.3124, 0.6143, 0.3594], ["O", "1a", 0.3466, 0.2904, 0.0842], ["O", "1a", 0.427, 0.9247, 0.3499], ["O", "1a", 0.4452, 0.5632, 0.7214], ["O", "1a", 0.4866, 0.5822, 0.0806], ["O", "1a", 0.5742, 0.2089, 0.348], ["O", "1a", 0.6346, 0.8639, 0.0817], ["O", "1a", 0.7157, 0.4976, 0.3459], ["O", "1a", 0.7481, 0.175, 0.0695], ["O", "1a", 0.7816, 0.051, 0.7244], ["O", "1a", 0.8129, 0.8878, 0.7058], ["O", "1a", 0.8429, 0.7713, 0.3596], ["O", "1a", 0.9176, 0.4333, 0.0807], ["O", "1a", 0.9707, 0.3049, 0.7151], ["O", "1a", 0.996, 0.0871, 0.3607]], "relaxed_in": "r²SCAN+U+rVV10 (U = 1.7 eV on Mn)", "starting_structure": "a calculated one from the Alexandria database"}, "ground_state": {"method": "r²SCAN+U+rVV10", "program": "dft", "energy_above_hull_meV_per_atom": 77, "magnetic_order": "ferromagnetic"}, "notes_on_the_results": {"notes": ["The second strongest line, at 466 cm⁻¹, is 96% as strong as the strongest, so a small error could make them change places.", "The Born charges, as means over directions and each element's atoms, are 2.22 for Zn, 3.94 for Mn and −1.40 for O. A line's dipole needn't follow from the mean Born charges, since their principal values run from 1.75 to 2.53 for Zn, from 0.96 to 5.98 for Mn and from −3.31 to 0.18 for O.", "The lowest vibration at Γ, at 29 cm⁻¹, is too near zero to tell whether the crystal would distort.", "The remaining notes are on the crystal's structure and ground state.", "The crystal's relaxation moved far from the starting structure.", "The crystal's relaxation began in space group R-3 with 28 atoms in the primitive cell, and didn't keep that symmetry.", "The crystal holds O₂ or O₃ units that are hardly reduced. They gain from oxygen's fitted energy without having reacted, so it looks more stable than it is."]}, "run_times": {"this_property": ["r²SCAN+U+rVV10 finite-difference Γ-point phonons with their ground state (28 atoms, 48 k-points, spin-polarised): 52 min on 16 vCPUs (AMD EPYC).", "r²SCAN+U+rVV10 single point with Berry-phase polarisation, 169 runs (28 atoms, 4×4×4 k-mesh, spin-polarised): 26 to 51 s each on 16 vCPUs (AMD EPYC), summing to 1.8 h.", "HSE06 single point (28 atoms, 3×3×3 k-mesh, spin-polarised): 2.1 min on 16 vCPUs (AMD EPYC).", "HSE06 DFPT permittivity and Born charges with their ground state (28 atoms, 3×3×3 k-mesh, further k-points of its own for the field's response, spin-polarised): 13 min on 32 vCPUs (AMD EPYC).", "Together these used 51 vCPU-hours."]}}